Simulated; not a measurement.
{"formula": "CdP2", "space_group": "P4_32_12", "property": "the electronic and static permittivities, Born charges and optical vibrations at Γ", "method": {"name": "the dielectric response, starting from the crystal as relaxed in r²SCAN+D3", "program": "our DFT code", "run_in": "r²SCAN+D3", "as_run": ["Our DFT code calculated the response to a field and the vibrations at Γ by perturbation theory in r²SCAN+D3, for the relaxed crystal."], "by_quantity": ["birefringence: r²SCAN+D3, of the electrons alone, at long wavelengths; in size", "refractive index: r²SCAN+D3, of the electrons alone, at long wavelengths"], "in_general": "Perturbation theory gives the electronic permittivity and, except in most magnets, the Born charges. Where it can't take the ground state's functional, another stands in. Harmonic vibrations give the ions' part. Against measurements, r²SCAN's electronic permittivity was typically 5% off (HSE06's 2%), at worst 31% high or 66% low, and the top frequency 3%. Across 120 crystals, r²SCAN's static permittivity was typically 4% off below 20, and 21% above. Our DFT code gives the electrons' response and force constants. A repeat uses VASP. Our own scripts take slopes where runs give only forces or Berry phases, impose symmetry and sum rules, find the modes, and apply Gonze and Lee's formulas."}, "notes": ["Our DFT code calculated the response to a field and the vibrations at Γ by perturbation theory in r²SCAN+D3, for the relaxed crystal."], "structure": {"cell": {"a": 5.284, "c": 19.742}, "sites": [["Cd", "8b", 0.1254, 0.3482, 0.2019], ["P", "8b", 0.0212, 0.0219, 0.6261], ["P", "8b", 0.1924, 0.7157, 0.4349]], "relaxed_in": "r²SCAN+D3", "starting_structure": "a calculated one from the Materials Project"}, "values": {"electronic_permittivity": 8.92, "static_permittivity": 10.6, "refractive_index": 2.986, "birefringence": 0.094, "lowest_optical_vibration_at_Γ_in_cm⁻¹": 40, "highest_vibration_at_Γ_without_the_longitudinal_shift_in_cm⁻¹": 474, "highest_vibration_at_Γ_with_the_longitudinal_shift_in_cm⁻¹": 475}, "notes_on_the_results": {"notes": ["Electronic permittivity ε∞, with the ions held: 9.10 in the plane of a and b and 8.54 along c, with a mean of 8.92. Well below the gap and above the vibrations, the mean gives a refractive index of 2.986, and the birefringence is 0.094, with the lower index for a field along c.", "Born charges in e, as means over directions: Cd +1.78 (principal values +1.40, +1.79 and +2.16), P1 −0.97 (principal values −1.32, −1.28 and −0.33), P2 −0.81 (principal values −1.33, −1.04 and −0.06).", "Static permittivity, with the ions free and the cell held: 10.7 in the plane of a and b and 10.3 along c, with a mean of 10.6. Of the 1.67 that the ions add to the mean, 0.53 comes from the vibration at 184 cm⁻¹ (kinetic energy 64% P and 36% Cd), 0.40 from that at 209 cm⁻¹ (64% P and 36% Cd) and 0.18 from that at 117 cm⁻¹ (81% P and 19% Cd). The polar vibrations' mean frequency, weighted by what each adds and taken over inverse squares, is 171 cm⁻¹. That leaves out those under 77 cm⁻¹, which together add only 0.08.", "Optical vibrations at Γ, without the longitudinal shift, run from 40 to 474 cm⁻¹, and number 69. The lowest one's kinetic energy is 70% Cd and 30% P, and the highest one's 100% P. With the field that a long polar wave brings, the highest frequency in any direction is 475 cm⁻¹."]}, "run_times": {"this_calculation": ["Our DFT code, r²SCAN+D3 DFPT Γ-point phonons, permittivity and Born charges with their ground state (24 atoms, 32 k-points, 400-point k-mesh for the field's response in a reduced basis): 8.1 min on 16 vCPUs (AMD EPYC)."]}}